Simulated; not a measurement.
{"property": "XPS core-level shifts at a defect", "host": "monoclinic ZrO₂", "formula": "ZrO2", "space_group": "P2_1/c", "defect": "Si on a site of Zr next to Ta on a site of Zr", "symbol": "Si_Zr–Ta_Zr(+1)", "charge": 1, "series": ["Core-level shifts of Si in monoclinic ZrO₂", "Core-level shifts of Ta in monoclinic ZrO₂", "Core-level shifts of the host's atoms around a guest on a site of Zr next to Ta on a site of Zr in monoclinic ZrO₂"], "method": "Every value is calculated by DFT, and not measured, in the plane-wave PAW program VASP 6.6.1. The cell has 144 sites, on a lattice from r²SCAN in our DFT code, with one mean-value k-point, a cutoff of 410 eV and the PAW files O, Si_GW, Ta_pv and Zr_sv. The start is the lowest state of this charge in an earlier search of many sites, shapes and spins, in r²SCAN and HSE06. Its relaxation is in the meta-GGA r²SCAN, as a closed shell. That state's bonds, charges and core levels are used to choose at most three atoms, within 5.5 Å of the defect. On that structure, r²SCAN, the screened hybrid HSE06 and the GGA PBEsol give each one's binding energy as the difference of two total energies (ΔSCF), without and with a whole core hole. Its electron leaves the cell, the valence electrons relax, and the atoms and the other core electrons are held. The hole has no spin, and there is no spin–orbit coupling. Such an energy holds a constant of the PAW file, so only its shift is given, from a reference in the same supercell. Our own code aligns each cell with the perfect one by its far atoms' core levels, and takes out the potential of a charged defect's images, as Kumagai and Oba's point charges (Phys. Rev. B 89, 195205) in the crystal's calculated static permittivity. Bader charges are from critic2, with the smooth valence density summed in the whole density's basins, so they can differ from all-electron ones. The warm-ups start from neutral atoms' density, which in a charged cell draws a harmless warning from VASP's mixer (BRMIX).", "definitions": "A positive shift is to a higher binding energy. It's that between two peaks of one sample, with one Fermi level, in the limit of few defects. A defect that moves the Fermi level also moves all the peaks together, which isn't counted. A charged defect's own potential is counted, with no screening by free carriers or by a nearby defect of the other sign. The initial-state part is from the Kohn–Sham core level in the ground state, and the screening part is the rest, which is negative where the electrons screen the hole better than at the reference. The final state is the one that an SCF with a closed shell reached, and there are no satellites, widths or intensities. Few atoms lie beside a dilute defect, so a shift doesn't show that its peak could be seen. A small v is a vacancy.", "lab_check": "This method missed its lab check, whose mark was a mean miss of 25%. On 36 shifts of a host's atom with one or two known bonds changed, r²SCAN's mean miss was 0.63 eV, or 56% of the measured shifts' mean size (59% in HSE06 and 52% in PBEsol). Of the 34 that were measured at 0.3 eV or more, it gave 33 the right sign and 1 almost no shift, but it gave the smaller shift of Si–H in silicon the wrong sign. All are lines of O, C, Si, Ge or As, so no metal's line was checked, and none was measured at a lone defect in a bulk crystal. They are of the same bond at a surface, at an interface or in a film, where its strain, screening and charge differ. Our shift was too large in 13 of the 14 where our defect was charged (mostly O–H), and too small in 15 of the 22 where it was neutral. On 6 shifts between two forms of a guest, mostly in heavily doped or implanted samples, r²SCAN's mean miss was 2.55 eV (89%), with every sign right. Most of that miss is from two shifts in SiO₂ between forms of opposite charge, which it made about 2.5 times too large.", "known_error": "In our tests in r²SCAN, a cell about twice as large moved 35 shifts at 16 charged defects by a mean 0.02 eV (1.5% of their mean size) and at most 0.08, and 12 shifts at 6 neutral ones by a mean 0.04 eV (6%) and at most 0.15, at a deep defect in silicon. A cutoff of 600 eV with harder PAW files for the light elements moved 20 shifts by a mean 0.01 eV (0.7%). Like atoms' core levels in the perfect cells differ by up to 0.04 eV, and mostly by under 0.01, so a shift of under 0.1 eV means little. Searching 61 defects again, with three times the random moves, found a lower state at 7 of their 183 stable charges (4%).", "notes": ["In our tests on a few gas molecules, the frozen core of this PAW file for Si made Si 2p shifts about 10% larger than all-electron ΔSCF's in PySCF with bonds to F or Cl, and about 20% with bonds to O.", "In our test on one pair of gas molecules, the frozen core of this PAW file for Ta made the Ta 4f shift 16% larger than all-electron ΔSCF's in PySCF."], "lines": [{"line": "Si 2p", "atom": "Si1", "which": "the defect's own Si", "neighbours_in_r²SCAN": "4 O at 1.64 to 1.71 Å", "Bader_charge_in_r²SCAN_e": 3.16, "against": "the line of Si_Zr(0) in the same crystal", "shift_eV": {"r²SCAN": 0.03, "HSE06": 0.01, "PBEsol": 0.05}, "agreement_between_methods": "The three methods agree that it's within 0.1 eV of zero. They span 0.04 eV.", "parts_in_r²SCAN_eV": {"initial_state": 0.02, "screening": 0.01}, "alignment_and_images_included_in_r²SCAN_eV": 0.07, "reference_sites_in_r²SCAN": [{"neighbours": "4 O at 1.64 to 1.71 Å", "Bader_charge_e": 3.15}]}, {"line": "Ta 4f", "atom": "Ta2", "which": "the defect's own Ta", "neighbours_in_r²SCAN": "7 O at 1.95 to 2.24 Å", "Bader_charge_in_r²SCAN_e": 2.94, "against": "the line of Ta_Zr(+1) in the same crystal", "shift_eV": {"r²SCAN": -0.36, "HSE06": -0.39, "PBEsol": -0.34}, "agreement_between_methods": "The three methods agree on the sign. They span 0.05 eV, or 14% of their mean size.", "parts_in_r²SCAN_eV": {"initial_state": -0.37, "screening": 0.01}, "alignment_and_images_included_in_r²SCAN_eV": -0.1, "reference_sites_in_r²SCAN": [{"neighbours": "7 O at 1.94 to 2.22 Å", "Bader_charge_e": 2.94}]}, {"line": "O 1s", "atom": "O5", "which": "the O whose bonds the defect changes most, or one of several such, which is on or near a site of its own, 1.7 Å from the nearest part of the defect", "neighbours_in_r²SCAN": "1 Si at 1.69 Å and 3 Zr at 2.41 to 2.84 Å", "Bader_charge_in_r²SCAN_e": -1.52, "against": "the line of O on the same kind of site in the perfect crystal", "shift_eV": {"r²SCAN": 0.58, "HSE06": 0.53, "PBEsol": 0.5}, "shift_from_the_mean_line_of_all_its_sites_eV": {"r²SCAN": 0.81, "HSE06": 0.78, "PBEsol": 0.72}, "agreement_between_methods": "The three methods agree on the sign. They span 0.08 eV, or 15% of their mean size.", "parts_in_r²SCAN_eV": {"initial_state": 0.32, "screening": 0.26}, "alignment_and_images_included_in_r²SCAN_eV": 0.0, "reference_sites_in_r²SCAN": [{"is_this_atom's": true, "share": 0.5, "neighbours": "4 Zr at 2.15 to 2.27 Å", "Bader_charge_e": -1.36, "shift_from_the_mean_eV": 0.22}, {"share": 0.5, "neighbours": "3 Zr at 2.05 to 2.16 Å", "Bader_charge_e": -1.3, "shift_from_the_mean_eV": -0.22}]}], "structure_in_r²SCAN": {"shape": "One Si lies 0.54 Å from a 7-fold site of Zr, with 4 O at 1.64 to 1.71 Å. One Ta lies on a 7-fold site of Zr, with 7 O at 1.95 to 2.24 Å. Those two atoms are 3.87 Å apart.", "largest_force_eV_per_Å": 0.03, "triplet_above_the_closed_shell_at_this_structure_and_k_point_eV": 4.19, "nearest_and_most_shifted_atoms": {"columns": "atom, x, y and z (Å from the defect's middle), Bader charge (e), and initial-state shift (eV; O 1s, Si 2p, Ta 4f and Zr 3d) from its own site in the perfect crystal, or for one of the defect's own atoms from its reference", "rows": ["Si1 -1.386 -1.340 -0.178 +3.16 +0.02", "Ta2 1.386 1.340 0.178 +2.94 -0.37", "O3 -2.644 -2.351 -0.473 -1.48 +0.62", "O4 -1.973 0.024 0.555 -1.50 +0.58", "O5 -0.345 -2.230 0.808 -1.52 +0.32", "O6 -1.415 -0.751 -1.788 -1.47 +0.69", "O7 0.975 0.044 -1.219 -1.25 -0.08", "O8 2.548 2.786 -0.540 -1.26 +0.37", "O9 3.066 0.300 0.459 -1.26 +0.32", "O10 0.519 0.107 1.554 -1.27 -0.22", "O11 -0.124 2.486 1.111 -1.33 +0.24", "O12 2.222 2.120 2.007 -1.28 +0.09", "O13 0.235 2.418 -1.416 -1.33 +0.23", "O14 0.382 -2.928 -1.586 -1.30 -0.28", "Zr15 -3.343 -1.719 -2.459 +2.66 +0.44", "Zr16 3.881 0.950 2.389 +2.67 +0.08", "Zr17 -0.387 0.876 -2.770 +2.68 +0.40", "Zr18 -3.752 1.341 0.189 +2.67 +0.40"]}, "references": {"Si_Zr(0)": "One Si lies 0.75 Å from a 7-fold site of Zr, with 4 O at 1.64 to 1.71 Å.", "Ta_Zr(+1)": "One Ta lies on a 7-fold site of Zr, with 7 O at 1.94 to 2.22 Å."}, "primitive_cell_Å": ["5.1534 0.0000 -0.0098", "0.0000 5.2249 0.0000", "-0.8617 0.0000 5.2606"], "supercell_matrix": [[-1, -2, -1], [1, -2, 1], [-2, 1, 1]], "nearest_image_Å": 12.5}, "run_times": ["r²SCAN relaxation in VASP, with core levels and a triplet's single point, 3 runs (144 atoms): 1,178 to 1,235 s each on 16 vCPUs (AMD EPYC, Intel Xeon).", "r²SCAN relaxation of the perfect cell in VASP, with core levels and Bader charges (144 atoms): 405 s on 16 vCPUs (AMD EPYC).", "r²SCAN single point in VASP, and its Bader charges in critic2, 4 runs (144 atoms): 306 to 357 s each on 16 vCPUs (AMD EPYC).", "r²SCAN single points without a core hole and with each, in VASP, from a semilocal warm-up, 4 runs (144 atoms): 296 to 730 s each on 16 vCPUs (AMD EPYC).", "HSE06 single point without a core hole, in VASP, from a semilocal warm-up, 4 runs (144 atoms): 1,082 to 1,351 s each on 16 vCPUs (AMD EPYC, Intel Xeon).", "HSE06 single point with a core hole, in VASP, from a semilocal warm-up, 7 runs (144 atoms): 1,108 to 1,692 s each on 16 vCPUs (AMD EPYC, Intel Xeon).", "PBEsol single points without a core hole and with each, in VASP, from a semilocal warm-up, 4 runs (144 atoms): 230 to 598 s each on 16 vCPUs (AMD EPYC, Intel Xeon).", "PBEsol single point without a core hole, in VASP, from a semilocal warm-up (144 atoms): 140 s on 16 vCPUs (AMD EPYC)."]}